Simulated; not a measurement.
{"material": "amorphous Zr₀.₈Ba₀.₂O₁.₈ on GaN", "family": "amorphous insulators on GaN and silicon carbide", "design": {"channel": "GaN", "host": "Zr", "guest": "Ba", "share": 0.2, "nitrogen": 0}, "what": "one cell of amorphous Zr₀.₈Ba₀.₂O₁.₈", "formula": "Ba7Zr28O63", "method": "Quenched from the melt with the learned potential PET-MAD, which also gave the vibrations, and relaxed with its cell in r²SCAN (our DFT code). The gap with vibrations is from one snapshot, so its difference from the gap at rest is noisy. A gap is at Γ. It passes over one filled level for every 20 anions, and up to as many empty ones that are spread over fewer than ten atoms. The optical permittivity is from r²SCAN in VASP.", "check_against_measurements": {"summary": "Barriers for holes were compared with 18 photoemission values from three groups, mostly of simple oxides on GaN. A change of insulator within one group's values was 0.63 eV off, against 1.03 eV for predicting no change, but among the metal oxides alone it was hardly better than predicting no change. Barriers for electrons failed the same check (1.6 eV off, no better than no change), and oxynitrides, the interface's own dipole and the other properties are unchecked.", "properties": {"barrier for holes": {"bar": "missed, with an error in a change of 0.63 eV, where 0.5 was allowed and predicting no change gives 1.03", "least_change_taken_as_resolved": "0.65 eV"}}, "failed": {"barrier for electrons": "an error in a change of 1.63 eV, against a bar of 0.50 and 1.60 for predicting no change"}}, "known_limit": "Against 12 measured cases on GaN and SiC, ten of this method's conduction edges were within about 0.8 eV, as often high as low. MgO's was about 3 eV too low, and that of an oxide of Al and Ti 1.5 eV too high. So a change in the barrier for electrons between insulators was no better than predicting none.", "caveats": ["By our own rule, a cell is partly crystallised if its cations' strongest Bragg peak is over half a perfect crystal's. Glassy ones have 0.15 to 0.4 of it, and some lie between.", "The hybrid's gaps of these glasses can miss those of real films by about 2 eV either way. Silica's is 9.9 eV against a measured 8.9 (Afanas'ev and Stesmans, 2000), and MgO's barriers on GaN are 2.3 eV for holes and 0.1 for electrons, against a measured 1.2 and 2.8 (Supardan and colleagues, 2019)."], "quench_ps": 13.8, "partly_crystallised": false, "density_g_cm3": 5.221, "optical_permittivity_zz": 4.054, "gap_ev": {"r2scan": 4.472, "hse06": 5.548, "dielectric_dependent_pbe0": 6.284, "dielectric_dependent_pbe0_with_vibrations": 5.788}, "cations": {"Ba": {"anions_around": 6.571, "median_bond_angstrom": 2.722}, "Zr": {"anions_around": 6.286, "median_bond_angstrom": 2.117}}, "largest_force_left_ev_angstrom": 0.026, "structure_from_learned_potential": {"lattice_angstrom": [[11.336, 0.0, 0.0], [0.0, 11.336, 0.0], [0.0, 0.0, 11.336]], "sites_fractional": [["O", 0.7112, 0.692, 0.4831], ["Zr", 0.9591, 0.4222, 0.2983], ["Zr", 0.7339, 0.2577, 0.1666], ["Zr", 0.2186, 0.4572, 0.778], ["O", 0.8113, 0.055, 0.7265], ["O", 0.2212, 0.4427, 0.5915], ["O", 0.3855, 0.3823, 0.7295], ["Zr", 0.0768, 0.3175, 0.5512], ["Ba", 0.2261, 0.2135, 0.2566], ["Zr", 0.5693, 0.8071, 0.1549], ["O", 0.1084, 0.9978, 0.9002], ["O", 0.7515, 0.8024, 0.2164], ["Zr", 0.5706, 0.035, 0.9336], ["Zr", 0.6855, 0.3816, 0.5113], ["O", 0.6354, 0.1824, 0.8129], ["O", 0.915, 0.5945, 0.2799], ["O", 0.7188, 0.2231, 0.3421], ["O", 0.5673, 0.4922, 0.5841], ["Zr", 0.8091, 0.2463, 0.7622], ["O", 0.0855, 0.2322, 0.0742], ["Zr", 0.0399, 0.3282, 0.9369], ["Ba", 0.9961, 0.8072, 0.2424], ["O", 0.5363, 0.7719, 0.332], ["O", 0.3774, 0.4323, 0.1332], ["O", 0.1301, 0.0025, 0.1745], ["Zr", 0.4037, 0.4101, 0.5581], ["O", 0.9454, 0.2125, 0.6254], ["O", 0.6193, 0.3847, 0.1248], ["O", 0.2885, 0.8322, 0.8663], ["Zr", 0.5369, 0.6471, 0.464], ["O", 0.1787, 0.0914, 0.6956], ["O", 0.053, 0.511, 0.8987], ["Zr", 0.5398, 0.1193, 0.3808], ["O", 0.1171, 0.4373, 0.2172], ["O", 0.3397, 0.4405, 0.3657], ["O", 0.4774, 0.1059, 0.5698], ["Zr", 0.387, 0.7125, 0.9686], ["O", 0.1922, 0.7205, 0.6219], ["O", 0.2192, 0.2206, 0.499], ["O", 0.9202, 0.6266, 0.6405], ["O", 0.3762, 0.5991, 0.5514], ["Zr", 0.053, 0.8445, 0.5495], ["O", 0.2618, 0.6603, 0.3327], ["O", 0.5865, 0.9508, 0.781], ["O", 0.487, 0.2153, 0.2414], ["Ba", 0.6997, 0.7558, 0.7377], ["O", 0.885, 0.8149, 0.4546], ["O", 0.2468, 0.6677, 0.0818], ["Ba", 0.4559, 0.3263, 0.9401], ["O", 0.4259, 0.8665, 0.0687], ["O", 0.9157, 0.9168, 0.0599], ["Zr", 0.8593, 0.125, 0.4607], ["O", 0.9763, 0.2531, 0.3956], ["O", 0.4899, 0.7119, 0.8229], ["O", 0.8557, 0.3679, 0.8924], ["O", 0.0582, 0.6999, 0.4404], ["O", 0.0492, 0.4754, 0.4603], ["O", 0.8706, 0.136, 0.124], ["Zr", 0.887, 0.6244, 0.4676], ["O", 0.5317, 0.6579, 0.074], ["O", 0.0498, 0.3871, 0.7219], ["O", 0.8634, 0.3769, 0.1581], ["O", 0.612, 0.9833, 0.2664], ["O", 0.8296, 0.632, 0.8785], ["Zr", 0.2568, 0.5376, 0.2035], ["Zr", 0.9021, 0.5115, 0.779], ["Zr", 0.4932, 0.3913, 0.2682], ["Zr", 0.772, 0.9876, 0.142], ["O", 0.2164, 0.3312, 0.8977], ["Ba", 0.072, 0.7463, 0.8967], ["Zr", 0.197, 0.5969, 0.488], ["O", 0.9762, 0.0137, 0.5379], ["Zr", 0.2721, 0.0037, 0.8285], ["O", 0.3403, 0.9328, 0.6742], ["Zr", 0.7203, 0.8624, 0.3885], ["O", 0.1902, 0.9298, 0.4723], ["Ba", 0.7592, 0.5685, 0.0869], ["O", 0.7235, 0.2144, 0.5781], ["O", 0.8425, 0.9974, 0.3205], ["Zr", 0.0274, 0.0634, 0.0507], ["O", 0.7819, 0.4079, 0.678], ["O", 0.5193, 0.3048, 0.4533], ["O", 0.6573, 0.1285, 0.0591], ["O", 0.4024, 0.0912, 0.9165], ["O", 0.3729, 0.0563, 0.3756], ["O", 0.6583, 0.9012, 0.0215], ["Zr", 0.37, 0.7498, 0.6935], ["O", 0.9641, 0.1762, 0.8623], ["O", 0.2877, 0.6082, 0.833], ["O", 0.5129, 0.7749, 0.5896], ["Zr", 0.9962, 0.0517, 0.7268], ["Zr", 0.2938, 0.0579, 0.5435], ["Ba", 0.2984, 0.8757, 0.2681], ["O", 0.0094, 0.8729, 0.7185], ["O", 0.5942, 0.5089, 0.3528], ["O", 0.6856, 0.0054, 0.4955], ["O", 0.8223, 0.4529, 0.4329], ["Zr", 0.6278, 0.0698, 0.6595]]}, "structure_after_r2scan": {"lattice_angstrom": [[11.292, 0.037, -0.044], [0.037, 11.606, -0.371], [-0.044, -0.371, 10.99]], "sites_fractional": [["O", 0.717, 0.697, 0.4939], ["Zr", 0.9574, 0.4152, 0.2873], ["Zr", 0.7276, 0.2394, 0.1555], ["Zr", 0.2079, 0.4602, 0.7897], ["O", 0.8127, 0.0755, 0.729], ["O", 0.2233, 0.4529, 0.5949], ["O", 0.3797, 0.3817, 0.7355], ["Zr", 0.0817, 0.3225, 0.541], ["Ba", 0.2389, 0.1989, 0.258], ["Zr", 0.5765, 0.7892, 0.1602], ["O", 0.0932, 0.0045, 0.8944], ["O", 0.7541, 0.7906, 0.2167], ["Zr", 0.5345, 0.988, 0.9706], ["Zr", 0.6899, 0.386, 0.5128], ["O", 0.6467, 0.2332, 0.7957], ["O", 0.904, 0.5808, 0.2713], ["O", 0.7174, 0.2137, 0.3324], ["O", 0.5716, 0.4998, 0.592], ["Zr", 0.8202, 0.2681, 0.7602], ["O", 0.0856, 0.2182, 0.0879], ["Zr", 0.0346, 0.342, 0.9782], ["Ba", 0.9939, 0.7787, 0.2237], ["O", 0.5428, 0.762, 0.3373], ["O", 0.3775, 0.4275, 0.1286], ["O", 0.134, 0.9906, 0.176], ["Zr", 0.4062, 0.4176, 0.5658], ["O", 0.9545, 0.2173, 0.6185], ["O", 0.6145, 0.3651, 0.1189], ["O", 0.2812, 0.8378, 0.8731], ["Zr", 0.5443, 0.6454, 0.4716], ["O", 0.1806, 0.0948, 0.6996], ["O", 0.061, 0.5274, 0.9], ["Zr", 0.5416, 0.1165, 0.3857], ["O", 0.0968, 0.4433, 0.1647], ["O", 0.3351, 0.4305, 0.3659], ["O", 0.4793, 0.1136, 0.5762], ["Zr", 0.3795, 0.7086, 0.9647], ["O", 0.193, 0.7344, 0.6199], ["O", 0.2223, 0.2191, 0.5033], ["O", 0.9336, 0.6307, 0.6404], ["O", 0.38, 0.605, 0.5542], ["Zr", 0.0534, 0.8506, 0.5418], ["O", 0.2655, 0.648, 0.3304], ["O", 0.5864, 0.9803, 0.7998], ["O", 0.4816, 0.2083, 0.244], ["Ba", 0.7058, 0.7798, 0.7565], ["O", 0.8882, 0.8132, 0.4466], ["O", 0.2448, 0.6672, 0.0852], ["Ba", 0.4556, 0.3042, 0.933], ["O", 0.4361, 0.8677, 0.0728], ["O", 0.9192, 0.9034, 0.0546], ["Zr", 0.8635, 0.1294, 0.4559], ["O", 0.9773, 0.2532, 0.3845], ["O", 0.4919, 0.7407, 0.8299], ["O", 0.8624, 0.3943, 0.901], ["O", 0.058, 0.6943, 0.4337], ["O", 0.0703, 0.4671, 0.4323], ["O", 0.8624, 0.119, 0.1173], ["Zr", 0.8862, 0.6274, 0.4651], ["O", 0.5195, 0.648, 0.0697], ["O", 0.0465, 0.4023, 0.7083], ["O", 0.8645, 0.3526, 0.1409], ["O", 0.6092, 0.9685, 0.2674], ["O", 0.8332, 0.6456, 0.8845], ["Zr", 0.2497, 0.5302, 0.1894], ["Zr", 0.9101, 0.523, 0.781], ["Zr", 0.4888, 0.3827, 0.2696], ["Zr", 0.7729, 0.9702, 0.1392], ["O", 0.2024, 0.3427, 0.9141], ["Ba", 0.0614, 0.7609, 0.8809], ["Zr", 0.1998, 0.5968, 0.4882], ["O", 0.9769, 0.0173, 0.5313], ["Zr", 0.2625, 0.0041, 0.8335], ["O", 0.3442, 0.9382, 0.6781], ["Zr", 0.7213, 0.8644, 0.3958], ["O", 0.1941, 0.9317, 0.4718], ["Ba", 0.75, 0.5433, 0.0739], ["O", 0.7325, 0.2228, 0.569], ["O", 0.8405, 0.9902, 0.3181], ["Zr", 0.0265, 0.0556, 0.0602], ["O", 0.788, 0.4218, 0.677], ["O", 0.5213, 0.3067, 0.46], ["O", 0.6428, 0.0988, 0.0597], ["O", 0.3843, 0.0851, 0.9385], ["O", 0.3767, 0.0503, 0.3747], ["O", 0.6627, 0.8699, 0.0185], ["Zr", 0.3704, 0.7595, 0.6924], ["O", 0.9684, 0.2018, 0.8647], ["O", 0.2944, 0.6126, 0.8245], ["O", 0.5165, 0.7811, 0.5933], ["Zr", 0.9957, 0.066, 0.7261], ["Zr", 0.2983, 0.0609, 0.5486], ["Ba", 0.2977, 0.862, 0.272], ["O", 0.9976, 0.8862, 0.7108], ["O", 0.596, 0.5, 0.355], ["O", 0.6847, 0.0109, 0.5017], ["O", 0.8301, 0.452, 0.4333], ["Zr", 0.6327, 0.0923, 0.6774]]}, "run_times": ["r²SCAN and HSE06 on the channel's crystal in our DFT code (4 atoms): 11 s on 16 vCPUs (Intel Xeon).", "melt, quench and vibrations of the glass with PET-MAD, 6 runs (98 atoms): 1,676 to 2,927 s each on 4 vCPUs (AMD EPYC).", "r²SCAN relaxation of the glass in our DFT code, 6 runs (98 atoms): 143 to 767 s each on 16 vCPUs (AMD EPYC, Intel Xeon).", "levels of the glass in our DFT code, once with HSE06 and twice with dielectric-dependent PBE0, 6 runs (98 atoms): 213 to 556 s each on 16 vCPUs (AMD EPYC, Intel Xeon).", "melt and quench of the insulator on the channel with PET-MAD, 10 runs (275 atoms): 570 to 2,862 s each on 16 vCPUs (AMD EPYC, Intel Xeon).", "r²SCAN relaxation of the stack in our DFT code, 10 runs (365 atoms): 287 to 977 s each on 16 vCPUs (AMD EPYC, Intel Xeon)."]}